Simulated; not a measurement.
{"formula": "Bi2P4O13", "space_group": "C2/c", "property": "surface energy and band edges", "of": {"face": "(1 1 0)", "termination": "2 O, with Bi2O4 at 0.73 Å beneath it as cut"}, "method": {"name": "r²SCAN on a slab, with HSE06 for the band edges that are marked so", "program": "dft", "known_error": "In our tests on ten faces, ionisation energies were on average 0.4 eV off in HSE06 and 0.8 in r²SCAN, and up to 1.1 and 1.7 too low (MgO), and seven faces' affinities 0.3 and 0.4 eV off on average, and up to 0.9 and 1.2; the surface energy is untested."}, "notes": ["The band edges are the crystal's own, and leave out the face's states in the gap.", "The cut breaks 4.5 Bi–O (2.32 to 2.37 Å) bonds per nm², besides 4.5 Bi–O (2.76 to 2.80 Å) contacts, for the two new faces together.", "The slab is bare and stoichiometric. A learned potential (PET-OMat) chose its cut and starting positions, from which r²SCAN relaxed it, with its middle held. A reconstruction may have been missed.", "The remaining notes are on the crystal's structure and ground state.", "With spin–orbit coupling a gap in r²SCAN is usually too narrow, so it needn't be nearer the real one than the gap without."], "values": {"surface_energy_J_per_m2": 0.33, "ionisation_energy_eV": 8.05, "electron_affinity_eV": 2.67, "ionisation_energy_hse06_eV": 8.8, "electron_affinity_hse06_eV": 2.46, "gap_at_face_eV": 4.74, "filled_surface_states_above_valence_top_eV": 0.42, "empty_surface_states_below_conduction_bottom_eV": 0.21, "tensile_surface_stress_averaged_over_directions_N_per_m": 0.7, "outer_atoms_move_out_from_slab_middle_A": {"O": 0.09}}, "structure": {"cell": {"a": 12.035, "b": 6.906, "c": 13.291, "beta": 106.4}, "sites": [["Bi", "8f", 0.1963, -0.0003, 0.0597], ["P", "8f", 0.0105, 0.3569, 0.3632], ["P", "8f", 0.2303, 0.4942, 0.1592], ["O", "4e", 0, 0.267, 0.25], ["O", "8f", 0.0018, 0.1941, 0.4343], ["O", "8f", 0.0966, 0.4994, 0.1569], ["O", "8f", 0.112, 0.4926, 0.3935], ["O", "8f", 0.1999, 0.0061, 0.7272], ["O", "8f", 0.2476, 0.1802, 0.9025], ["O", "8f", 0.249, 0.3276, 0.5988]], "relaxed_in": "r²SCAN", "starting_structure": "a measured one from the Crystallography Open Database", "slab": {"atoms": 114, "thickness_A": 17.8, "surface_cell": {"a": 6.94, "b": 13.29, "gamma": 104.2}}}, "ground_state": {"method": "r²SCAN", "program": "dft", "energy_above_hull_meV_per_atom": 0, "magnetic_order": "none"}, "notes_on_the_results": {"notes": ["The values leave out spin–orbit coupling, which takes the crystal's gap from 5.37 to 4.37 eV, and can move both band edges.", "The remaining notes are on the crystal's structure and ground state.", "Without spin–orbit coupling, a wide gap in r²SCAN of an oxide of Bi is typically within about 10% of the measured edge of absorption."]}, "run_times": {"this_property": ["The learned potential PET-OMat, first guess at the structure, which DFT may not use (38 atoms): 14 s on 4 vCPUs (AMD EPYC).", "The learned potential PET-OMat, screening and relaxations of candidate slabs, 3 runs (at most 128 atoms): from 2.5 min (1 face) to 16 min (13 faces) on 16 vCPUs (AMD EPYC), summing to 23 min.", "r²SCAN relaxation in a fixed cell, 6 runs (cell with vacuum): from 20 s (38 atoms, 9 k-points, 9 steps) to 73 s (114 atoms, 6 k-points, 9 steps) on 16 vCPUs (AMD EPYC), summing to 5.2 min.", "r²SCAN single point, 10 runs: from 10 s (38 atoms, 30 k-points) to 34 s (114 atoms, 6 k-points, cell with vacuum) on 16 vCPUs (AMD EPYC), summing to 3.2 min.", "r²SCAN single point, 2 runs (38 atoms): 14 s (4 k-points, cell with vacuum) and 17 s (18 k-points) on 4 vCPUs (AMD EPYC).", "r²SCAN single point with band energies, 3 runs (cell with vacuum): from 50 s (76 atoms, 9 k-points, bands at 20 k-points) to 86 s (114 atoms, 6 k-points, bands at 17 k-points) on 16 vCPUs (AMD EPYC), summing to 3.5 min.", "r²SCAN single point with band energies (38 atoms, 15 k-points, bands at 1 k-point): 16 s on 4 vCPUs (AMD EPYC).", "HSE06 single point with band energies (38 atoms, 15 k-points, bands at 5 k-points): 53 s on 16 vCPUs (AMD EPYC).", "HSE06 single point, 3 runs (cell with vacuum): from 31 s (38 atoms, 4 k-points) to 45 s (76 atoms, 2 k-points) on 16 vCPUs (AMD EPYC), summing to 2.0 min.", "Together these used 10 vCPU-hours.", "These runs were for 3 cuts of its faces together."]}}